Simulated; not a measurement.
{"series": "Responses to fields and strains: AlN with n B on cation sites, in a cell of 48 formula units, with the dopants in quasi-random arrangement 4, stress-free", "what_changes": "the number n", "about": "These values are gathered from the members' own records, and the series may have further members that aren't given here. A pair of members is compared in the methods that have both. The methods disagree on it if two put it in opposite orders, each by more than any stated margin, and it's otherwise too close to tell if one is within that margin. Signs are counted likewise. A percentage is null where the mean size is within the margin. Agreement between methods doesn't show that they're right.", "quantities": [{"quantity": "the wurtzite phase's static permittivity along c", "methods_and_checks": ["DFT, for one domain at 0 K, from structures that the learned potential PET-MAD proposed. Each functional has its own relaxations. Against measurements, the static permittivity of stress-free cells in r²SCAN+rVV10 had errors of −35 to +15% (9 values) in AlN and its alloys."], "members": [{"member": "n = 0 (Al48N48)", "r²SCAN+rVV10": 9.15, "r²SCAN": 9.17, "PBEsol": 9.79, "LDA": 9.53, "HSE06": 9.15}, {"member": "n = 4 (Al44B4N48)", "r²SCAN+rVV10": 9.57, "r²SCAN": 9.61, "PBEsol": 10.14, "LDA": 9.85, "HSE06": 9.48}, {"member": "n = 8 (Al40B8N48)", "r²SCAN+rVV10": 10.01, "r²SCAN": 10.06, "PBEsol": 10.49, "LDA": 10.17, "HSE06": 9.82}, {"member": "n = 12 (Al36B12N48)", "r²SCAN+rVV10": 10.54, "r²SCAN": 10.61, "PBEsol": 10.95, "LDA": 10.58, "HSE06": 10.3}], "agreement": {"margin": 0.05, "all methods": {"on_each_member's_sign": {"agree": 4, "disagree": 0}, "on_each_pair's_order": {"agree": 6, "disagree": 0}}, "r²SCAN against r²SCAN+rVV10": {"on_each_member's_sign": {"agree": 4, "disagree": 0}, "on_each_pair's_order": {"agree": 6, "disagree": 0}, "mean_difference": 0.045, "mean_absolute_difference_as_percent_of_the_mean_size": 0.5, "mean_absolute_difference_in_changes_between_members_as_percent_of_their_mean_size": 3.5}, "PBEsol against r²SCAN+rVV10": {"on_each_member's_sign": {"agree": 4, "disagree": 0}, "on_each_pair's_order": {"agree": 6, "disagree": 0}, "mean_difference": 0.525, "mean_absolute_difference_as_percent_of_the_mean_size": 5.3, "mean_absolute_difference_in_changes_between_members_as_percent_of_their_mean_size": 16.9}, "LDA against r²SCAN+rVV10": {"on_each_member's_sign": {"agree": 4, "disagree": 0}, "on_each_pair's_order": {"agree": 6, "disagree": 0}, "mean_difference": 0.215, "mean_absolute_difference_as_percent_of_the_mean_size": 2.2, "mean_absolute_difference_in_changes_between_members_as_percent_of_their_mean_size": 24.7}, "HSE06 against r²SCAN+rVV10": {"on_each_member's_sign": {"agree": 4, "disagree": 0}, "on_each_pair's_order": {"agree": 6, "disagree": 0}, "mean_difference": -0.13, "mean_absolute_difference_as_percent_of_the_mean_size": 1.3, "mean_absolute_difference_in_changes_between_members_as_percent_of_their_mean_size": 17.8}}}, {"quantity": "the wurtzite phase's e33, in C/m²", "methods_and_checks": ["DFT, for one domain at 0 K, from structures that the learned potential PET-MAD proposed. Each functional has its own relaxations. Against measurements, the constants e of stress-free cells in r²SCAN+rVV10 had errors of −13 to +24% (14 values) in AlN and its alloys."], "members": [{"member": "n = 0 (Al48N48)", "r²SCAN+rVV10": 1.51, "r²SCAN": 1.46, "PBEsol": 1.59, "LDA": 1.64, "HSE06": 1.53}, {"member": "n = 4 (Al44B4N48)", "r²SCAN+rVV10": 1.4, "r²SCAN": 1.34, "PBEsol": 1.51, "LDA": 1.58, "HSE06": 1.45}, {"member": "n = 8 (Al40B8N48)", "r²SCAN+rVV10": 1.27, "r²SCAN": 1.21, "PBEsol": 1.43, "LDA": 1.51, "HSE06": 1.35}, {"member": "n = 12 (Al36B12N48)", "r²SCAN+rVV10": 1.35, "r²SCAN": 1.27, "PBEsol": 1.59, "LDA": 1.67, "HSE06": 1.49}], "agreement": {"margin": 0.015, "all methods": {"on_each_member's_sign": {"agree": 4, "disagree": 0}, "on_each_pair's_order": {"agree": 4, "disagree": 2}}, "r²SCAN against r²SCAN+rVV10": {"on_each_member's_sign": {"agree": 4, "disagree": 0}, "on_each_pair's_order": {"agree": 6, "disagree": 0}, "mean_difference": -0.0625, "mean_absolute_difference_as_percent_of_the_mean_size": 4.5, "mean_absolute_difference_in_changes_between_members_as_percent_of_their_mean_size": 11.7}, "PBEsol against r²SCAN+rVV10": {"on_each_member's_sign": {"agree": 4, "disagree": 0}, "on_each_pair's_order": {"agree": 4, "disagree": 1, "too_close_to_tell": 1}, "mean_difference": 0.148, "mean_absolute_difference_as_percent_of_the_mean_size": 10.7, "mean_absolute_difference_in_changes_between_members_as_percent_of_their_mean_size": 68.8}, "LDA against r²SCAN+rVV10": {"on_each_member's_sign": {"agree": 4, "disagree": 0}, "on_each_pair's_order": {"agree": 4, "disagree": 2}, "mean_difference": 0.217, "mean_absolute_difference_as_percent_of_the_mean_size": 15.7, "mean_absolute_difference_in_changes_between_members_as_percent_of_their_mean_size": 81.8}, "HSE06 against r²SCAN+rVV10": {"on_each_member's_sign": {"agree": 4, "disagree": 0}, "on_each_pair's_order": {"agree": 5, "disagree": 1}, "mean_difference": 0.0725, "mean_absolute_difference_as_percent_of_the_mean_size": 5.2, "mean_absolute_difference_in_changes_between_members_as_percent_of_their_mean_size": 50.6}}}, {"quantity": "the wurtzite phase's d33 with its plane clamped, in pm/V", "methods_and_checks": ["DFT, for one domain at 0 K, from structures that the learned potential PET-MAD proposed. Each functional has its own relaxations. Against measurements, the constants d of stress-free cells in r²SCAN+rVV10 had errors of −22 to +28% (9 values) in AlN and its alloys."], "members": [{"member": "n = 0 (Al48N48)", "r²SCAN+rVV10": 3.92, "r²SCAN": 3.81, "PBEsol": 4.48, "LDA": 4.43, "HSE06": 4.02}, {"member": "n = 4 (Al44B4N48)", "r²SCAN+rVV10": 3.51, "r²SCAN": 3.39, "PBEsol": 4.11, "LDA": 4.09, "HSE06": 3.66}, {"member": "n = 8 (Al40B8N48)", "r²SCAN+rVV10": 3.11, "r²SCAN": 2.99, "PBEsol": 3.74, "LDA": 3.75, "HSE06": 3.31}, {"member": "n = 12 (Al36B12N48)", "r²SCAN+rVV10": 3.41, "r²SCAN": 3.24, "PBEsol": 4.26, "LDA": 4.24, "HSE06": 3.76}], "agreement": {"margin": 0.05, "all methods": {"on_each_member's_sign": {"agree": 4, "disagree": 0}, "on_each_pair's_order": {"agree": 5, "disagree": 1}}, "r²SCAN against r²SCAN+rVV10": {"on_each_member's_sign": {"agree": 4, "disagree": 0}, "on_each_pair's_order": {"agree": 6, "disagree": 0}, "mean_difference": -0.13, "mean_absolute_difference_as_percent_of_the_mean_size": 3.7, "mean_absolute_difference_in_changes_between_members_as_percent_of_their_mean_size": 7.1}, "PBEsol against r²SCAN+rVV10": {"on_each_member's_sign": {"agree": 4, "disagree": 0}, "on_each_pair's_order": {"agree": 5, "disagree": 1}, "mean_difference": 0.66, "mean_absolute_difference_as_percent_of_the_mean_size": 18.9, "mean_absolute_difference_in_changes_between_members_as_percent_of_their_mean_size": 35.6}, "LDA against r²SCAN+rVV10": {"on_each_member's_sign": {"agree": 4, "disagree": 0}, "on_each_pair's_order": {"agree": 5, "disagree": 1}, "mean_difference": 0.64, "mean_absolute_difference_as_percent_of_the_mean_size": 18.4, "mean_absolute_difference_in_changes_between_members_as_percent_of_their_mean_size": 40.3}, "HSE06 against r²SCAN+rVV10": {"on_each_member's_sign": {"agree": 4, "disagree": 0}, "on_each_pair's_order": {"agree": 5, "disagree": 1}, "mean_difference": 0.2, "mean_absolute_difference_as_percent_of_the_mean_size": 5.7, "mean_absolute_difference_in_changes_between_members_as_percent_of_their_mean_size": 31.6}}}, {"quantity": "the wurtzite phase's thickness coupling kt², in %", "methods_and_checks": ["DFT, for one domain at 0 K, from structures that the learned potential PET-MAD proposed. Each functional has its own relaxations. Against measurements, the coupling of stress-free cells in r²SCAN+rVV10 had errors of −4 to +94% (7 values) in AlN and its alloys."], "members": [{"member": "n = 0 (Al48N48)", "r²SCAN+rVV10": 6.8, "r²SCAN": 6.4, "PBEsol": 7.6, "LDA": 7.9, "HSE06": 7.1}, {"member": "n = 4 (Al44B4N48)", "r²SCAN+rVV10": 5.5, "r²SCAN": 5.1, "PBEsol": 6.5, "LDA": 6.9, "HSE06": 5.9}, {"member": "n = 8 (Al40B8N48)", "r²SCAN+rVV10": 4.3, "r²SCAN": 3.9, "PBEsol": 5.5, "LDA": 5.9, "HSE06": 4.9}, {"member": "n = 12 (Al36B12N48)", "r²SCAN+rVV10": 4.7, "r²SCAN": 4.2, "PBEsol": 6.5, "LDA": 7.0, "HSE06": 5.8}], "agreement": {"margin": 0.15, "all methods": {"on_each_member's_sign": {"agree": 4, "disagree": 0}, "on_each_pair's_order": {"agree": 5, "disagree": 0, "too_close_to_tell": 1}}, "r²SCAN against r²SCAN+rVV10": {"on_each_member's_sign": {"agree": 4, "disagree": 0}, "on_each_pair's_order": {"agree": 6, "disagree": 0}, "mean_difference": -0.425, "mean_absolute_difference_as_percent_of_the_mean_size": 8.0, "mean_absolute_difference_in_changes_between_members_as_percent_of_their_mean_size": 3.6}, "PBEsol against r²SCAN+rVV10": {"on_each_member's_sign": {"agree": 4, "disagree": 0}, "on_each_pair's_order": {"agree": 5, "disagree": 0, "too_close_to_tell": 1}, "mean_difference": 1.2, "mean_absolute_difference_as_percent_of_the_mean_size": 22.5, "mean_absolute_difference_in_changes_between_members_as_percent_of_their_mean_size": 38.6}, "LDA against r²SCAN+rVV10": {"on_each_member's_sign": {"agree": 4, "disagree": 0}, "on_each_pair's_order": {"agree": 5, "disagree": 0, "too_close_to_tell": 1}, "mean_difference": 1.6, "mean_absolute_difference_as_percent_of_the_mean_size": 30.0, "mean_absolute_difference_in_changes_between_members_as_percent_of_their_mean_size": 45.8}, "HSE06 against r²SCAN+rVV10": {"on_each_member's_sign": {"agree": 4, "disagree": 0}, "on_each_pair's_order": {"agree": 5, "disagree": 0, "too_close_to_tell": 1}, "mean_difference": 0.6, "mean_absolute_difference_as_percent_of_the_mean_size": 11.3, "mean_absolute_difference_in_changes_between_members_as_percent_of_their_mean_size": 31.3}}}, {"quantity": "the wurtzite phase's C33, in GPa", "methods_and_checks": ["DFT, for one domain at 0 K, from structures that the learned potential PET-MAD proposed. Each functional has its own relaxations. Against measurements, the stiffness of stress-free cells in r²SCAN+rVV10 had errors of −16 to +14% (19 values) in AlN and its alloys."], "members": [{"member": "n = 0 (Al48N48)", "r²SCAN+rVV10": 384.0, "r²SCAN": 384.0, "PBEsol": 354.0, "LDA": 371.0, "HSE06": 381.0}, {"member": "n = 4 (Al44B4N48)", "r²SCAN+rVV10": 397.0, "r²SCAN": 396.0, "PBEsol": 369.0, "LDA": 386.0, "HSE06": 396.0}, {"member": "n = 8 (Al40B8N48)", "r²SCAN+rVV10": 408.0, "r²SCAN": 406.0, "PBEsol": 383.0, "LDA": 402.0, "HSE06": 409.0}, {"member": "n = 12 (Al36B12N48)", "r²SCAN+rVV10": 395.0, "r²SCAN": 392.0, "PBEsol": 374.0, "LDA": 393.0, "HSE06": 398.0}], "agreement": {"margin": 1.5, "all methods": {"on_each_member's_sign": {"agree": 4, "disagree": 0}, "on_each_pair's_order": {"agree": 5, "disagree": 1}}, "r²SCAN against r²SCAN+rVV10": {"on_each_member's_sign": {"agree": 4, "disagree": 0}, "on_each_pair's_order": {"agree": 6, "disagree": 0}, "mean_difference": -1.5, "mean_absolute_difference_as_percent_of_the_mean_size": 0.4, "mean_absolute_difference_in_changes_between_members_as_percent_of_their_mean_size": 13.5}, "PBEsol against r²SCAN+rVV10": {"on_each_member's_sign": {"agree": 4, "disagree": 0}, "on_each_pair's_order": {"agree": 5, "disagree": 1}, "mean_difference": -26.0, "mean_absolute_difference_as_percent_of_the_mean_size": 6.6, "mean_absolute_difference_in_changes_between_members_as_percent_of_their_mean_size": 40.5}, "LDA against r²SCAN+rVV10": {"on_each_member's_sign": {"agree": 4, "disagree": 0}, "on_each_pair's_order": {"agree": 5, "disagree": 1}, "mean_difference": -8.0, "mean_absolute_difference_as_percent_of_the_mean_size": 2.0, "mean_absolute_difference_in_changes_between_members_as_percent_of_their_mean_size": 51.4}, "HSE06 against r²SCAN+rVV10": {"on_each_member's_sign": {"agree": 4, "disagree": 0}, "on_each_pair's_order": {"agree": 5, "disagree": 1}, "mean_difference": 0.0, "mean_absolute_difference_as_percent_of_the_mean_size": 0.5, "mean_absolute_difference_in_changes_between_members_as_percent_of_their_mean_size": 27.0}}}]}